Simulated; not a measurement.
{"material": "amorphous Si₀.₇Ti₀.₃O₁.₂₂N₀.₅₂ on GaN", "family": "amorphous insulators on GaN and silicon carbide", "design": {"channel": "GaN", "host": "Si", "guest": "Ti", "share": 0.3, "nitrogen": 0.3}, "what": "one periodic stack of amorphous Si₀.₇Ti₀.₃O₁.₂₂N₀.₅₂ and GaN(0001), with two interfaces", "formula": "Ga120Ti14H18N146O62Si32", "method": "Quenched from the melt with the learned potential PET-MAD, and partly relaxed in r²SCAN with the channel's inner planes held. The barriers use this stack's line-up, HSE06 edges for the channel, and dielectric-dependent PBE0 edges for the vibrating glass. The channel is two mirrored halves, whose backs are capped with hydrogen and face each other across a gap.", "check_against_measurements": {"summary": "Barriers for holes were compared with 18 photoemission values from three groups, mostly of simple oxides on GaN. A change of insulator within one group's values was 0.63 eV off, against 1.03 eV for predicting no change, but among the metal oxides alone it was hardly better than predicting no change. Barriers for electrons failed the same check (1.6 eV off, no better than no change), and oxynitrides, the interface's own dipole and the other properties are unchecked.", "properties": {"barrier for holes": {"bar": "missed, with an error in a change of 0.63 eV, where 0.5 was allowed and predicting no change gives 1.03", "least_change_taken_as_resolved": "0.65 eV"}}, "failed": {"barrier for electrons": "an error in a change of 1.63 eV, against a bar of 0.50 and 1.60 for predicting no change"}}, "known_limit": "Against 12 measured cases on GaN and SiC, ten of this method's conduction edges were within about 0.8 eV, as often high as low. MgO's was about 3 eV too low, and that of an oxide of Al and Ti 1.5 eV too high. So a change in the barrier for electrons between insulators was no better than predicting none.", "caveats": ["By our own rule, a cell is partly crystallised if its cations' strongest Bragg peak is over half a perfect crystal's. Glassy ones have 0.15 to 0.4 of it, and some lie between.", "The hybrid's gaps of these glasses can miss those of real films by about 2 eV either way. Silica's is 9.9 eV against a measured 8.9 (Afanas'ev and Stesmans, 2000), and MgO's barriers on GaN are 2.3 eV for holes and 0.1 for electrons, against a measured 1.2 and 2.8 (Supardan and colleagues, 2019)."], "against_photoemission": "This very pair wasn't compared. In the check's SiO₂ on GaN, the barrier for holes is within 0.1 eV of the median of 2 series of measurements (whose values span 1.2 eV). Nitrogen moves the valence edge, and this design may miss by another amount.", "quench_ps": 13.8, "partly_crystallised": false, "strongest_bragg_peak_of_the_cations": 0.166, "barriers_ev": {"electrons": 1.481, "holes": 0.398}, "r2scan_gap_at_one_k_point_ev": 1.65, "largest_force_left_ev_angstrom": 0.115, "structure_from_learned_potential": {"lattice_angstrom": [[9.567, 5.524, 0.0], [-9.567, 5.524, 0.0], [0.0, 0.0, 48.216]], "sites_fractional": [["Ga", 0.9985, 0.4979, 0.5822], ["Ga", 0.1666, 0.8335, 0.5803], ["Ga", 0.0036, 0.0025, 0.5821], ["Ga", 0.1699, 0.3398, 0.5825], ["Ga", 0.333, 0.6669, 0.5796], ["Ga", 0.3343, 0.1613, 0.5793], ["Ga", 0.5061, 0.505, 0.5807], ["Ga", 0.6718, 0.838, 0.5828], ["Ga", 0.4961, 0.9917, 0.5832], ["Ga", 0.6656, 0.3308, 0.5828], ["Ga", 0.8379, 0.677, 0.5837], ["Ga", 0.8462, 0.1669, 0.5811], ["N", 0.1641, 0.6634, 0.5679], ["N", 0.3362, 0.9979, 0.5671], ["N", 0.1704, 0.1718, 0.5693], ["N", 0.3376, 0.5027, 0.5682], ["N", 0.5018, 0.8313, 0.5684], ["N", 0.5017, 0.3328, 0.5688], ["N", 0.6723, 0.6728, 0.5685], ["N", 0.8378, 0.9978, 0.5671], ["N", 0.6694, 0.1632, 0.5714], ["N", 0.8305, 0.5018, 0.5708], ["N", 0.0032, 0.8368, 0.5674], ["N", 0.0047, 0.3368, 0.5677], ["Ga", 0.1658, 0.666, 0.5277], ["Ga", 0.3337, 0.9991, 0.5274], ["Ga", 0.1662, 0.1671, 0.5283], ["Ga", 0.3337, 0.5, 0.5278], ["Ga", 0.501, 0.8334, 0.5281], ["Ga", 0.5006, 0.3336, 0.528], ["Ga", 0.6686, 0.6688, 0.5283], ["Ga", 0.8339, 0.9989, 0.5276], ["Ga", 0.6669, 0.1656, 0.5291], ["Ga", 0.8329, 0.5011, 0.529], ["Ga", 1.0, 0.8338, 0.5278], ["Ga", 0.0008, 0.3338, 0.5278], ["N", 0.0, 0.5, 0.5148], ["N", 0.1667, 0.8333, 0.5148], ["N", 0.0, 0.0, 0.5148], ["N", 0.1667, 0.3333, 0.5148], ["N", 0.3333, 0.6667, 0.5148], ["N", 0.3333, 0.1667, 0.5148], ["N", 0.5, 0.5, 0.5148], ["N", 0.6667, 0.8333, 0.5148], ["N", 0.5, 0.0, 0.5148], ["N", 0.6667, 0.3333, 0.5148], ["N", 0.8333, 0.6667, 0.5148], ["N", 0.8333, 0.1667, 0.5148], ["Ga", 0.0, 0.5, 0.4742], ["Ga", 0.1667, 0.8333, 0.4742], ["Ga", 0.0, 0.0, 0.4742], ["Ga", 0.1667, 0.3333, 0.4742], ["Ga", 0.3333, 0.6667, 0.4742], ["Ga", 0.3333, 0.1667, 0.4742], ["Ga", 0.5, 0.5, 0.4742], ["Ga", 0.6667, 0.8333, 0.4742], ["Ga", 0.5, 0.0, 0.4742], ["Ga", 0.6667, 0.3333, 0.4742], ["Ga", 0.8333, 0.6667, 0.4742], ["Ga", 0.8333, 0.1667, 0.4742], ["N", 0.1667, 0.6667, 0.4609], ["N", 0.3333, 1.0, 0.4609], ["N", 0.1667, 0.1667, 0.4609], ["N", 0.3333, 0.5, 0.4609], ["N", 0.5, 0.8333, 0.4609], ["N", 0.5, 0.3333, 0.4609], ["N", 0.6667, 0.6667, 0.4609], ["N", 0.8333, 1.0, 0.4609], ["N", 0.6667, 0.1667, 0.4609], ["N", 0.8333, 0.5, 0.4609], ["N", 0.0, 0.8333, 0.4609], ["N", 1.0, 0.3333, 0.4609], ["Ga", 0.1667, 0.6667, 0.4203], ["Ga", 0.3333, 1.0, 0.4203], ["Ga", 0.1667, 0.1667, 0.4203], ["Ga", 0.3333, 0.5, 0.4203], ["Ga", 0.5, 0.8333, 0.4203], ["Ga", 0.5, 0.3333, 0.4203], ["Ga", 0.6667, 0.6667, 0.4203], ["Ga", 0.8333, 1.0, 0.4203], ["Ga", 0.6667, 0.1667, 0.4203], ["Ga", 0.8333, 0.5, 0.4203], ["Ga", 0.0, 0.8333, 0.4203], ["Ga", 1.0, 0.3333, 0.4203], ["N", 0.0, 0.5, 0.407], ["N", 0.1667, 0.8333, 0.407], ["N", 0.0, 0.0, 0.407], ["N", 0.1667, 0.3333, 0.407], ["N", 0.3333, 0.6667, 0.407], ["N", 0.3333, 0.1667, 0.407], ["N", 0.5, 0.5, 0.407], ["N", 0.6667, 0.8333, 0.407], ["N", 0.5, 0.0, 0.407], ["N", 0.6667, 0.3333, 0.407], ["N", 0.8333, 0.6667, 0.407], ["N", 0.8333, 0.1667, 0.407], ["Ga", 0.0, 0.5, 0.3665], ["Ga", 0.1667, 0.8333, 0.3665], ["Ga", 0.0, 0.0, 0.3665], ["Ga", 0.1667, 0.3333, 0.3665], ["Ga", 0.3333, 0.6667, 0.3665], ["Ga", 0.3333, 0.1667, 0.3665], ["Ga", 0.5, 0.5, 0.3665], ["Ga", 0.6667, 0.8333, 0.3665], ["Ga", 0.5, 0.0, 0.3665], ["Ga", 0.6667, 0.3333, 0.3665], ["Ga", 0.8333, 0.6667, 0.3665], ["Ga", 0.8333, 0.1667, 0.3665], ["N", 0.1667, 0.6667, 0.3532], ["N", 0.3333, 1.0, 0.3532], ["N", 0.1667, 0.1667, 0.3532], ["N", 0.3333, 0.5, 0.3532], ["N", 0.5, 0.8333, 0.3532], ["N", 0.5, 0.3333, 0.3532], ["N", 0.6667, 0.6667, 0.3532], ["N", 0.8333, 1.0, 0.3532], ["N", 0.6667, 0.1667, 0.3532], ["N", 0.8333, 0.5, 0.3532], ["N", 0.0, 0.8333, 0.3532], ["N", 1.0, 0.3333, 0.3532], ["H", 0.3333, 1.0, 0.332], ["H", 0.1667, 0.1667, 0.332], ["H", 0.3333, 0.5, 0.332], ["H", 0.5, 0.8333, 0.332], ["H", 0.6667, 0.6667, 0.332], ["H", 0.6667, 0.1667, 0.332], ["H", 0.8333, 0.5, 0.332], ["H", 0.0, 0.8333, 0.332], ["H", 1.0, 0.3333, 0.332], ["Ga", 0.0066, 0.5035, 0.9979], ["Ga", 0.1718, 0.8368, 0.0063], ["Ga", 0.0024, 0.0078, 0.0011], ["Ga", 0.172, 0.3361, 0.0018], ["Ga", 0.3401, 0.668, 0.001], ["Ga", 0.3343, 0.164, 0.9984], ["Ga", 0.5062, 0.5005, 0.9999], ["Ga", 0.6664, 0.841, 0.0014], ["Ga", 0.5117, 0.9951, 0.0026], ["Ga", 0.6745, 0.3405, 0.9975], ["Ga", 0.8366, 0.6718, 0.0004], ["Ga", 0.8398, 0.1712, 0.9974], ["N", 0.1715, 0.6686, 0.013], ["N", 0.3433, 0.0004, 0.0131], ["N", 0.174, 0.1707, 0.0143], ["N", 0.3403, 0.5021, 0.0134], ["N", 0.4968, 0.8289, 0.0168], ["N", 0.5034, 0.3292, 0.0123], ["N", 0.6694, 0.6736, 0.0133], ["N", 0.8341, 0.0051, 0.0138], ["N", 0.6712, 0.1707, 0.0111], ["N", 0.8399, 0.5037, 0.0127], ["N", 0.0048, 0.8385, 0.0131], ["N", 0.0042, 0.3373, 0.0135], ["Ga", 0.1668, 0.6647, 0.0544], ["Ga", 0.336, 0.002, 0.0546], ["Ga", 0.1681, 0.1676, 0.0542], ["Ga", 0.3346, 0.5, 0.054], ["Ga", 0.4994, 0.8324, 0.0558], ["Ga", 0.5006, 0.3323, 0.0531], ["Ga", 0.6665, 0.6676, 0.0538], ["Ga", 0.8332, 0.0013, 0.0539], ["Ga", 0.6687, 0.1687, 0.0532], ["Ga", 0.8343, 0.4999, 0.0533], ["Ga", 0.9989, 0.8338, 0.0546], ["Ga", 0.0, 0.3335, 0.0536], ["N", 0.0, 0.5, 0.0671], ["N", 0.1667, 0.8333, 0.0671], ["N", 0.0, 0.0, 0.0671], ["N", 0.1667, 0.3333, 0.0671], ["N", 0.3333, 0.6667, 0.0671], ["N", 0.3333, 0.1667, 0.0671], ["N", 0.5, 0.5, 0.0671], ["N", 0.6667, 0.8333, 0.0671], ["N", 0.5, 0.0, 0.0671], ["N", 0.6667, 0.3333, 0.0671], ["N", 0.8333, 0.6667, 0.0671], ["N", 0.8333, 0.1667, 0.0671], ["Ga", 0.0, 0.5, 0.1077], ["Ga", 0.1667, 0.8333, 0.1077], ["Ga", 0.0, 0.0, 0.1077], ["Ga", 0.1667, 0.3333, 0.1077], ["Ga", 0.3333, 0.6667, 0.1077], ["Ga", 0.3333, 0.1667, 0.1077], ["Ga", 0.5, 0.5, 0.1077], ["Ga", 0.6667, 0.8333, 0.1077], ["Ga", 0.5, 0.0, 0.1077], ["Ga", 0.6667, 0.3333, 0.1077], ["Ga", 0.8333, 0.6667, 0.1077], ["Ga", 0.8333, 0.1667, 0.1077], ["N", 0.1667, 0.6667, 0.121], ["N", 0.3333, 1.0, 0.121], ["N", 0.1667, 0.1667, 0.121], ["N", 0.3333, 0.5, 0.121], ["N", 0.5, 0.8333, 0.121], ["N", 0.5, 0.3333, 0.121], ["N", 0.6667, 0.6667, 0.121], ["N", 0.8333, 1.0, 0.121], ["N", 0.6667, 0.1667, 0.121], ["N", 0.8333, 0.5, 0.121], ["N", 0.0, 0.8333, 0.121], ["N", 1.0, 0.3333, 0.121], ["Ga", 0.1667, 0.6667, 0.1616], ["Ga", 0.3333, 1.0, 0.1616], ["Ga", 0.1667, 0.1667, 0.1616], ["Ga", 0.3333, 0.5, 0.1616], ["Ga", 0.5, 0.8333, 0.1616], ["Ga", 0.5, 0.3333, 0.1616], ["Ga", 0.6667, 0.6667, 0.1616], ["Ga", 0.8333, 1.0, 0.1616], ["Ga", 0.6667, 0.1667, 0.1616], ["Ga", 0.8333, 0.5, 0.1616], ["Ga", 0.0, 0.8333, 0.1616], ["Ga", 1.0, 0.3333, 0.1616], ["N", 0.0, 0.5, 0.1749], ["N", 0.1667, 0.8333, 0.1749], ["N", 0.0, 0.0, 0.1749], ["N", 0.1667, 0.3333, 0.1749], ["N", 0.3333, 0.6667, 0.1749], ["N", 0.3333, 0.1667, 0.1749], ["N", 0.5, 0.5, 0.1749], ["N", 0.6667, 0.8333, 0.1749], ["N", 0.5, 0.0, 0.1749], ["N", 0.6667, 0.3333, 0.1749], ["N", 0.8333, 0.6667, 0.1749], ["N", 0.8333, 0.1667, 0.1749], ["Ga", 0.0, 0.5, 0.2155], ["Ga", 0.1667, 0.8333, 0.2155], ["Ga", 0.0, 0.0, 0.2155], ["Ga", 0.1667, 0.3333, 0.2155], ["Ga", 0.3333, 0.6667, 0.2155], ["Ga", 0.3333, 0.1667, 0.2155], ["Ga", 0.5, 0.5, 0.2155], ["Ga", 0.6667, 0.8333, 0.2155], ["Ga", 0.5, 0.0, 0.2155], ["Ga", 0.6667, 0.3333, 0.2155], ["Ga", 0.8333, 0.6667, 0.2155], ["Ga", 0.8333, 0.1667, 0.2155], ["N", 0.1667, 0.6667, 0.2287], ["N", 0.3333, 1.0, 0.2287], ["N", 0.1667, 0.1667, 0.2287], ["N", 0.3333, 0.5, 0.2287], ["N", 0.5, 0.8333, 0.2287], ["N", 0.5, 0.3333, 0.2287], ["N", 0.6667, 0.6667, 0.2287], ["N", 0.8333, 1.0, 0.2287], ["N", 0.6667, 0.1667, 0.2287], ["N", 0.8333, 0.5, 0.2287], ["N", 0.0, 0.8333, 0.2287], ["N", 1.0, 0.3333, 0.2287], ["H", 0.3333, 1.0, 0.2499], ["H", 0.1667, 0.1667, 0.2499], ["H", 0.3333, 0.5, 0.2499], ["H", 0.5, 0.8333, 0.2499], ["H", 0.6667, 0.6667, 0.2499], ["H", 0.6667, 0.1667, 0.2499], ["H", 0.8333, 0.5, 0.2499], ["H", 0.0, 0.8333, 0.2499], ["H", 1.0, 0.3333, 0.2499], ["Ti", 0.1359, 0.0272, 0.9409], ["Si", 0.1688, 0.1749, 0.787], ["N", 0.8468, 0.381, 0.7887], ["O", 0.0489, 0.8778, 0.6658], ["O", 0.166, 0.1852, 0.7539], ["O", 0.8355, 0.0094, 0.6647], ["Si", 0.1275, 0.7453, 0.7362], ["Si", 0.4123, 0.6426, 0.8773], ["O", 0.0074, 0.7305, 0.8733], ["O", 0.3665, 0.6764, 0.9618], ["O", 0.3596, 0.6817, 0.7036], ["O", 0.4984, 0.8385, 0.7736], ["N", 0.7957, 0.138, 0.7914], ["O", 0.8781, 0.7411, 0.62], ["Si", 0.0938, 0.1545, 0.8812], ["O", 0.4561, 0.8084, 0.8758], ["Si", 0.6823, 0.2404, 0.6517], ["Ti", 0.1991, 0.5047, 0.8247], ["N", 0.0449, 0.5205, 0.9589], ["O", 0.5391, 0.4865, 0.9635], ["O", 0.2924, 0.6586, 0.6197], ["Si", 0.5995, 0.4696, 0.8857], ["Si", 0.942, 0.3012, 0.7825], ["O", 0.2905, 0.7966, 0.6655], ["N", 0.4512, 0.9054, 0.9277], ["O", 0.0081, 0.0771, 0.7982], ["N", 0.5344, 0.4563, 0.8229], ["O", 1.0, 0.6629, 0.7576], ["O", 0.7177, 0.3916, 0.958], ["O", 0.7447, 0.4951, 0.8665], ["O", 0.6847, 0.8854, 0.6195], ["N", 0.9447, 0.1436, 0.8648], ["O", 0.97, 0.1977, 0.7073], ["N", 0.1576, 0.8177, 0.6193], ["Si", 0.6672, 0.7071, 0.9062], ["O", 0.3718, 0.9411, 0.8017], ["Si", 0.9738, 0.4809, 0.6508], ["O", 0.4002, 0.564, 0.6562], ["O", 0.7661, 0.8921, 0.774], ["N", 0.1122, 0.1457, 0.9161], ["Si", 0.0325, 0.8494, 0.6324], ["O", 0.7756, 0.9356, 0.8277], ["Si", 0.4296, 0.9201, 0.8949], ["O", 0.2963, 0.406, 0.7125], ["Ti", 0.8732, 0.9423, 0.86], ["N", 0.0481, 0.365, 0.9178], ["O", 0.2443, 0.3359, 0.8022], ["O", 0.5247, 0.1763, 0.665], ["Si", 0.4975, 0.4958, 0.6481], ["O", 0.1818, 0.3588, 0.963], ["O", 0.2111, 0.3182, 0.8757], ["N", 0.6803, 0.561, 0.9156], ["O", 0.5522, 0.5359, 0.617], ["N", 0.2017, 0.3648, 0.6217], ["Si", 0.0005, 0.8476, 0.6982], ["O", 0.4751, 0.3777, 0.7705], ["O", 0.2703, 0.1114, 0.7939], ["Si", 0.3411, 0.8009, 0.7837], ["Si", 0.4127, 0.1207, 0.8725], ["Si", 0.5838, 0.3898, 0.7951], ["O", 0.1209, 0.8717, 0.7204], ["O", 0.9648, 0.6237, 0.6556], ["Si", 0.9631, 0.0823, 0.6863], ["N", 0.8628, 0.2144, 0.959], ["N", 0.5572, 0.6079, 0.878], ["Ti", 0.12, 0.2914, 0.7314], ["Si", 0.9471, 0.2835, 0.847], ["N", 0.0687, 0.9964, 0.8684], ["Si", 0.4609, 0.2277, 0.6399], ["Si", 0.2252, 0.6604, 0.686], ["Ti", 0.2017, 0.2058, 0.637], ["O", 0.2913, 0.0979, 0.963], ["N", 0.2898, 0.5647, 0.902], ["Si", 0.604, 0.7785, 0.7687], ["O", 0.5822, 0.7419, 0.9287], ["Ti", 0.0254, 0.201, 0.9438], ["O", 0.9092, 0.1418, 0.6151], ["Si", 0.1116, 0.8858, 0.8867], ["Ti", 0.6923, 0.2824, 0.8745], ["Ti", 0.8884, 0.3647, 0.9392], ["Ti", 0.1929, 0.5131, 0.9418], ["Si", 0.2971, 0.8133, 0.632], ["O", 0.2678, 0.8038, 0.7546], ["N", 0.3925, 0.3209, 0.6523], ["O", 0.3367, 0.5372, 0.7589], ["N", 0.2446, 0.6493, 0.803], ["Ti", 0.5896, 0.6274, 0.8334], ["N", 0.073, 0.4442, 0.8596], ["O", 0.7901, 0.3212, 0.9038], ["N", 0.0082, 0.0445, 0.9637], ["N", 0.5122, 0.2934, 0.8828], ["Ti", 0.9044, 0.5668, 0.788], ["O", 0.4398, 0.9353, 0.6193], ["Si", 0.2522, 0.5145, 0.64], ["O", 0.0205, 0.325, 0.8147], ["O", 0.5884, 0.6971, 0.7401], ["Ti", 0.4043, 0.477, 0.7855], ["N", 0.5672, 0.2264, 0.8011], ["O", 0.1176, 0.6457, 0.7103], ["O", 0.8171, 0.6651, 0.963], ["O", 0.6358, 0.5436, 0.6675], ["O", 0.38, 0.5874, 0.8445], ["O", 0.6135, 0.9087, 0.9701], ["O", 0.1094, 0.1612, 0.6688], ["O", 0.943, 0.6164, 0.8249], ["Ti", 0.4101, 0.5784, 0.7235], ["O", 0.3748, 0.117, 0.8405], ["Si", 0.8789, 0.643, 0.8523], ["O", 0.9655, 0.442, 0.6187], ["Si", 0.1505, 0.4218, 0.8881], ["N", 0.2938, 0.9579, 0.8857], ["O", 0.6204, 0.2953, 0.623], ["O", 0.7266, 0.5286, 0.7857], ["O", 0.7926, 0.7236, 0.844], ["N", 0.1365, 0.5166, 0.6639], ["Si", 0.7837, 0.0312, 0.6348], ["Si", 0.6881, 0.5241, 0.9501], ["Si", 0.8364, 0.0106, 0.7979], ["O", 0.5555, 0.6673, 0.7958], ["O", 0.0743, 0.8686, 0.9196], ["O", 0.0626, 0.0064, 0.6198], ["N", 0.7786, 0.256, 0.842], ["O", 0.9521, 0.958, 0.7059], ["N", 0.0481, 0.3549, 0.7565], ["N", 0.8133, 0.3782, 0.6681], ["Si", 0.3925, 0.093, 0.8081], ["O", 0.8735, 0.6849, 0.7019], ["O", 0.3346, 0.1338, 0.6184], ["Ti", 0.8031, 0.5552, 0.675], ["Si", 0.727, 0.2345, 0.807], ["Si", 0.5046, 0.815, 0.9453], ["O", 0.7896, 0.8508, 0.893], ["O", 0.701, 0.1151, 0.6419], ["O", 0.5417, 0.081, 0.8785]]}, "structure_after_r2scan": {"lattice_angstrom": [[9.567, 5.524, 0.0], [-9.567, 5.524, 0.0], [0.0, 0.0, 48.216]], "sites_fractional": [["Ga", 0.9951, 0.4965, 0.5824], ["Ga", 0.1631, 0.832, 0.5805], ["Ga", 0.0014, 0.0011, 0.582], ["Ga", 0.1679, 0.3392, 0.5825], ["Ga", 0.3306, 0.6659, 0.58], ["Ga", 0.332, 0.1605, 0.5795], ["Ga", 0.5038, 0.5041, 0.5809], ["Ga", 0.6693, 0.8368, 0.5827], ["Ga", 0.4924, 0.9897, 0.5833], ["Ga", 0.6632, 0.3298, 0.5833], ["Ga", 0.8356, 0.6765, 0.5835], ["Ga", 0.8431, 0.166, 0.5816], ["N", 0.1618, 0.6622, 0.568], ["N", 0.3334, 0.9968, 0.5672], ["N", 0.1683, 0.1709, 0.5692], ["N", 0.3356, 0.5024, 0.5683], ["N", 0.4992, 0.83, 0.5685], ["N", 0.4997, 0.332, 0.569], ["N", 0.6697, 0.6716, 0.5685], ["N", 0.8361, 0.9975, 0.5673], ["N", 0.6665, 0.1621, 0.5716], ["N", 0.8279, 0.501, 0.5708], ["N", 0.0012, 0.8363, 0.5672], ["N", 0.002, 0.3355, 0.5678], ["Ga", 0.1655, 0.6658, 0.5279], ["Ga", 0.3335, 0.999, 0.5275], ["Ga", 0.166, 0.1671, 0.5284], ["Ga", 0.3335, 0.5002, 0.5279], ["Ga", 0.5005, 0.8332, 0.5282], ["Ga", 0.5004, 0.3335, 0.5282], ["Ga", 0.6682, 0.6686, 0.5284], ["Ga", 0.8338, 0.999, 0.5278], ["Ga", 0.6665, 0.1655, 0.5293], ["Ga", 0.8325, 0.5009, 0.5291], ["Ga", 0.9998, 0.8338, 0.5277], ["Ga", 0.0005, 0.3337, 0.528], ["N", 0.0, 0.5, 0.5148], ["N", 0.1667, 0.8333, 0.5148], ["N", 0.0, 0.0, 0.5148], ["N", 0.1667, 0.3333, 0.5148], ["N", 0.3333, 0.6667, 0.5148], ["N", 0.3333, 0.1667, 0.5148], ["N", 0.5, 0.5, 0.5148], ["N", 0.6667, 0.8333, 0.5148], ["N", 0.5, 0.0, 0.5148], ["N", 0.6667, 0.3333, 0.5148], ["N", 0.8333, 0.6667, 0.5148], ["N", 0.8333, 0.1667, 0.5148], ["Ga", 0.0, 0.5, 0.4742], ["Ga", 0.1667, 0.8333, 0.4742], ["Ga", 0.0, 0.0, 0.4742], ["Ga", 0.1667, 0.3333, 0.4742], ["Ga", 0.3333, 0.6667, 0.4742], ["Ga", 0.3333, 0.1667, 0.4742], ["Ga", 0.5, 0.5, 0.4742], ["Ga", 0.6667, 0.8333, 0.4742], ["Ga", 0.5, 0.0, 0.4742], ["Ga", 0.6667, 0.3333, 0.4742], ["Ga", 0.8333, 0.6667, 0.4742], ["Ga", 0.8333, 0.1667, 0.4742], ["N", 0.1667, 0.6667, 0.4609], ["N", 0.3333, 1.0, 0.4609], ["N", 0.1667, 0.1667, 0.4609], ["N", 0.3333, 0.5, 0.4609], ["N", 0.5, 0.8333, 0.4609], ["N", 0.5, 0.3333, 0.4609], ["N", 0.6667, 0.6667, 0.4609], ["N", 0.8333, 1.0, 0.4609], ["N", 0.6667, 0.1667, 0.4609], ["N", 0.8333, 0.5, 0.4609], ["N", 0.0, 0.8333, 0.4609], ["N", 1.0, 0.3333, 0.4609], ["Ga", 0.1667, 0.6667, 0.4203], ["Ga", 0.3333, 1.0, 0.4203], ["Ga", 0.1667, 0.1667, 0.4203], ["Ga", 0.3333, 0.5, 0.4203], ["Ga", 0.5, 0.8333, 0.4203], ["Ga", 0.5, 0.3333, 0.4203], ["Ga", 0.6667, 0.6667, 0.4203], ["Ga", 0.8333, 1.0, 0.4203], ["Ga", 0.6667, 0.1667, 0.4203], ["Ga", 0.8333, 0.5, 0.4203], ["Ga", 0.0, 0.8333, 0.4203], ["Ga", 1.0, 0.3333, 0.4203], ["N", 0.0, 0.5, 0.407], ["N", 0.1667, 0.8333, 0.407], ["N", 0.0, 0.0, 0.407], ["N", 0.1667, 0.3333, 0.407], ["N", 0.3333, 0.6667, 0.407], ["N", 0.3333, 0.1667, 0.407], ["N", 0.5, 0.5, 0.407], ["N", 0.6667, 0.8333, 0.407], ["N", 0.5, 0.0, 0.407], ["N", 0.6667, 0.3333, 0.407], ["N", 0.8333, 0.6667, 0.407], ["N", 0.8333, 0.1667, 0.407], ["Ga", 0.0, 0.5, 0.3665], ["Ga", 0.1667, 0.8333, 0.3665], ["Ga", 0.0, 0.0, 0.3665], ["Ga", 0.1667, 0.3333, 0.3665], ["Ga", 0.3333, 0.6667, 0.3665], ["Ga", 0.3333, 0.1667, 0.3665], ["Ga", 0.5, 0.5, 0.3665], ["Ga", 0.6667, 0.8333, 0.3665], ["Ga", 0.5, 0.0, 0.3665], ["Ga", 0.6667, 0.3333, 0.3665], ["Ga", 0.8333, 0.6667, 0.3665], ["Ga", 0.8333, 0.1667, 0.3665], ["N", 0.1667, 0.6667, 0.3532], ["N", 0.3333, 1.0, 0.3532], ["N", 0.1667, 0.1667, 0.3532], ["N", 0.3333, 0.5, 0.3532], ["N", 0.5, 0.8333, 0.3532], ["N", 0.5, 0.3333, 0.3532], ["N", 0.6667, 0.6667, 0.3532], ["N", 0.8333, 1.0, 0.3532], ["N", 0.6667, 0.1667, 0.3532], ["N", 0.8333, 0.5, 0.3532], ["N", 0.0, 0.8333, 0.3532], ["N", 1.0, 0.3333, 0.3532], ["H", 0.3333, 1.0, 0.332], ["H", 0.1667, 0.1667, 0.332], ["H", 0.3333, 0.5, 0.332], ["H", 0.5, 0.8333, 0.332], ["H", 0.6667, 0.6667, 0.332], ["H", 0.6667, 0.1667, 0.332], ["H", 0.8333, 0.5, 0.332], ["H", 0.0, 0.8333, 0.332], ["H", 1.0, 0.3333, 0.332], ["Ga", 0.0021, 0.5016, 0.9978], ["Ga", 0.1707, 0.8362, 0.0053], ["Ga", 0.9992, 0.0064, 0.0006], ["Ga", 0.1686, 0.3347, 0.0017], ["Ga", 0.336, 0.6659, 0.0013], ["Ga", 0.3304, 0.1612, 0.9977], ["Ga", 0.5024, 0.4992, 0.0001], ["Ga", 0.661, 0.8404, 0.0013], ["Ga", 0.5113, 0.9913, 0.0004], ["Ga", 0.67, 0.3386, 0.9973], ["Ga", 0.833, 0.6699, 0.9999], ["Ga", 0.8367, 0.1716, 0.9977], ["N", 0.1679, 0.6671, 0.0131], ["N", 0.3431, 0.9991, 0.0123], ["N", 0.1707, 0.169, 0.0141], ["N", 0.3368, 0.5003, 0.0135], ["N", 0.4931, 0.8261, 0.0172], ["N", 0.4994, 0.3274, 0.0122], ["N", 0.6666, 0.6735, 0.0132], ["N", 0.8299, 0.0036, 0.0136], ["N", 0.6674, 0.1692, 0.0112], ["N", 0.8358, 0.5024, 0.0128], ["N", 0.0025, 0.8369, 0.0127], ["N", 0.0018, 0.3366, 0.0137], ["Ga", 0.1664, 0.6649, 0.0541], ["Ga", 0.3366, 0.0018, 0.0538], ["Ga", 0.1678, 0.1675, 0.0539], ["Ga", 0.3342, 0.4998, 0.0539], ["Ga", 0.4991, 0.8324, 0.0559], ["Ga", 0.5001, 0.3318, 0.0529], ["Ga", 0.6661, 0.6678, 0.0536], ["Ga", 0.8325, 0.0011, 0.0537], ["Ga", 0.6675, 0.168, 0.0528], ["Ga", 0.8337, 0.4997, 0.0531], ["Ga", 0.9987, 0.8336, 0.0541], ["Ga", 0.9997, 0.3335, 0.0535], ["N", 0.0, 0.5, 0.0671], ["N", 0.1667, 0.8333, 0.0671], ["N", 0.0, 0.0, 0.0671], ["N", 0.1667, 0.3333, 0.0671], ["N", 0.3333, 0.6667, 0.0671], ["N", 0.3333, 0.1667, 0.0671], ["N", 0.5, 0.5, 0.0671], ["N", 0.6667, 0.8333, 0.0671], ["N", 0.5, 0.0, 0.0671], ["N", 0.6667, 0.3333, 0.0671], ["N", 0.8333, 0.6667, 0.0671], ["N", 0.8333, 0.1667, 0.0671], ["Ga", 0.0, 0.5, 0.1077], ["Ga", 0.1667, 0.8333, 0.1077], ["Ga", 0.0, 0.0, 0.1077], ["Ga", 0.1667, 0.3333, 0.1077], ["Ga", 0.3333, 0.6667, 0.1077], ["Ga", 0.3333, 0.1667, 0.1077], ["Ga", 0.5, 0.5, 0.1077], ["Ga", 0.6667, 0.8333, 0.1077], ["Ga", 0.5, 0.0, 0.1077], ["Ga", 0.6667, 0.3333, 0.1077], ["Ga", 0.8333, 0.6667, 0.1077], ["Ga", 0.8333, 0.1667, 0.1077], ["N", 0.1667, 0.6667, 0.121], ["N", 0.3333, 1.0, 0.121], ["N", 0.1667, 0.1667, 0.121], ["N", 0.3333, 0.5, 0.121], ["N", 0.5, 0.8333, 0.121], ["N", 0.5, 0.3333, 0.121], ["N", 0.6667, 0.6667, 0.121], ["N", 0.8333, 1.0, 0.121], ["N", 0.6667, 0.1667, 0.121], ["N", 0.8333, 0.5, 0.121], ["N", 0.0, 0.8333, 0.121], ["N", 1.0, 0.3333, 0.121], ["Ga", 0.1667, 0.6667, 0.1616], ["Ga", 0.3333, 1.0, 0.1616], ["Ga", 0.1667, 0.1667, 0.1616], ["Ga", 0.3333, 0.5, 0.1616], ["Ga", 0.5, 0.8333, 0.1616], ["Ga", 0.5, 0.3333, 0.1616], ["Ga", 0.6667, 0.6667, 0.1616], ["Ga", 0.8333, 1.0, 0.1616], ["Ga", 0.6667, 0.1667, 0.1616], ["Ga", 0.8333, 0.5, 0.1616], ["Ga", 0.0, 0.8333, 0.1616], ["Ga", 1.0, 0.3333, 0.1616], ["N", 0.0, 0.5, 0.1749], ["N", 0.1667, 0.8333, 0.1749], ["N", 0.0, 0.0, 0.1749], ["N", 0.1667, 0.3333, 0.1749], ["N", 0.3333, 0.6667, 0.1749], ["N", 0.3333, 0.1667, 0.1749], ["N", 0.5, 0.5, 0.1749], ["N", 0.6667, 0.8333, 0.1749], ["N", 0.5, 0.0, 0.1749], ["N", 0.6667, 0.3333, 0.1749], ["N", 0.8333, 0.6667, 0.1749], ["N", 0.8333, 0.1667, 0.1749], ["Ga", 0.0, 0.5, 0.2155], ["Ga", 0.1667, 0.8333, 0.2155], ["Ga", 0.0, 0.0, 0.2155], ["Ga", 0.1667, 0.3333, 0.2155], ["Ga", 0.3333, 0.6667, 0.2155], ["Ga", 0.3333, 0.1667, 0.2155], ["Ga", 0.5, 0.5, 0.2155], ["Ga", 0.6667, 0.8333, 0.2155], ["Ga", 0.5, 0.0, 0.2155], ["Ga", 0.6667, 0.3333, 0.2155], ["Ga", 0.8333, 0.6667, 0.2155], ["Ga", 0.8333, 0.1667, 0.2155], ["N", 0.1667, 0.6667, 0.2287], ["N", 0.3333, 1.0, 0.2287], ["N", 0.1667, 0.1667, 0.2287], ["N", 0.3333, 0.5, 0.2287], ["N", 0.5, 0.8333, 0.2287], ["N", 0.5, 0.3333, 0.2287], ["N", 0.6667, 0.6667, 0.2287], ["N", 0.8333, 1.0, 0.2287], ["N", 0.6667, 0.1667, 0.2287], ["N", 0.8333, 0.5, 0.2287], ["N", 0.0, 0.8333, 0.2287], ["N", 1.0, 0.3333, 0.2287], ["H", 0.3333, 1.0, 0.2499], ["H", 0.1667, 0.1667, 0.2499], ["H", 0.3333, 0.5, 0.2499], ["H", 0.5, 0.8333, 0.2499], ["H", 0.6667, 0.6667, 0.2499], ["H", 0.6667, 0.1667, 0.2499], ["H", 0.8333, 0.5, 0.2499], ["H", 0.0, 0.8333, 0.2499], ["H", 1.0, 0.3333, 0.2499], ["Ti", 0.1218, 0.0226, 0.9401], ["Si", 0.1467, 0.172, 0.7878], ["N", 0.8224, 0.3741, 0.7889], ["O", 0.0396, 0.8736, 0.666], ["O", 0.1459, 0.1813, 0.7546], ["O", 0.8234, 0.0037, 0.665], ["Si", 0.109, 0.7369, 0.7366], ["Si", 0.3937, 0.6383, 0.8774], ["O", 0.9871, 0.7246, 0.8728], ["O", 0.3539, 0.6726, 0.9622], ["O", 0.345, 0.6785, 0.7035], ["O", 0.4803, 0.8358, 0.7743], ["N", 0.7721, 0.1323, 0.7919], ["O", 0.8709, 0.7434, 0.6193], ["Si", 0.0733, 0.149, 0.881], ["O", 0.438, 0.8045, 0.8758], ["Si", 0.6713, 0.2325, 0.6525], ["Ti", 0.1779, 0.4947, 0.8251], ["N", 0.0321, 0.5183, 0.9587], ["O", 0.5293, 0.4845, 0.9637], ["O", 0.2836, 0.6544, 0.6198], ["Si", 0.5803, 0.4653, 0.8862], ["Si", 0.9188, 0.2957, 0.783], ["O", 0.2773, 0.793, 0.6656], ["N", 0.4285, 0.8977, 0.9278], ["O", 0.9857, 0.074, 0.7988], ["N", 0.5168, 0.4523, 0.8236], ["O", 0.9778, 0.6512, 0.757], ["O", 0.7079, 0.3896, 0.9582], ["O", 0.7248, 0.4893, 0.867], ["O", 0.6768, 0.8814, 0.6193], ["N", 0.9238, 0.138, 0.865], ["O", 0.9544, 0.1932, 0.7074], ["N", 0.1476, 0.8135, 0.6194], ["Si", 0.6493, 0.7029, 0.9069], ["O", 0.3461, 0.9332, 0.8021], ["Si", 0.9601, 0.4743, 0.6509], ["O", 0.3897, 0.5592, 0.6568], ["O", 0.7461, 0.8871, 0.7744], ["N", 0.0948, 0.1414, 0.916], ["Si", 0.0242, 0.848, 0.6325], ["O", 0.7526, 0.929, 0.8281], ["Si", 0.4096, 0.9148, 0.8948], ["O", 0.2758, 0.3998, 0.7122], ["Ti", 0.8504, 0.9361, 0.86], ["N", 0.0326, 0.3596, 0.9182], ["O", 0.2213, 0.3343, 0.8028], ["O", 0.5133, 0.1699, 0.6653], ["Si", 0.486, 0.4899, 0.6485], ["O", 0.1703, 0.3563, 0.963], ["O", 0.1916, 0.3128, 0.8757], ["N", 0.6658, 0.5582, 0.9158], ["O", 0.5408, 0.5311, 0.6174], ["N", 0.1942, 0.3624, 0.6218], ["Si", 0.9889, 0.8435, 0.6983], ["O", 0.4457, 0.3715, 0.7711], ["O", 0.2459, 0.1067, 0.7954], ["Si", 0.3222, 0.7945, 0.7843], ["Si", 0.3937, 0.1166, 0.873], ["Si", 0.5579, 0.3837, 0.795], ["O", 0.1072, 0.8663, 0.7209], ["O", 0.9446, 0.6142, 0.6555], ["Si", 0.9505, 0.0785, 0.6867], ["N", 0.8509, 0.2109, 0.9592], ["N", 0.5364, 0.6029, 0.8792], ["Ti", 0.1009, 0.2881, 0.7321], ["Si", 0.9238, 0.2777, 0.8475], ["N", 0.0482, 0.992, 0.8682], ["Si", 0.4523, 0.2238, 0.6403], ["Si", 0.2102, 0.6566, 0.6861], ["Ti", 0.1911, 0.2027, 0.6375], ["O", 0.2777, 0.0924, 0.9627], ["N", 0.2706, 0.5605, 0.902], ["Si", 0.5839, 0.7735, 0.7693], ["O", 0.5718, 0.743, 0.9304], ["Ti", 0.0126, 0.1982, 0.9444], ["O", 0.8993, 0.1394, 0.616], ["Si", 0.0908, 0.8803, 0.886], ["Ti", 0.6748, 0.2782, 0.8752], ["Ti", 0.8756, 0.3604, 0.939], ["Ti", 0.1788, 0.5097, 0.9416], ["Si", 0.2868, 0.8087, 0.6321], ["O", 0.2473, 0.7931, 0.7552], ["N", 0.3822, 0.3153, 0.6527], ["O", 0.3113, 0.5321, 0.7577], ["N", 0.231, 0.639, 0.8029], ["Ti", 0.5676, 0.6213, 0.8337], ["N", 0.0503, 0.4372, 0.8601], ["O", 0.777, 0.3169, 0.904], ["N", 0.9944, 0.0384, 0.9632], ["N", 0.4936, 0.2888, 0.8836], ["Ti", 0.8763, 0.5588, 0.7873], ["O", 0.4289, 0.9289, 0.6189], ["Si", 0.242, 0.511, 0.6404], ["O", 0.9973, 0.3205, 0.8151], ["O", 0.5671, 0.6894, 0.741], ["Ti", 0.3779, 0.4764, 0.7847], ["N", 0.5427, 0.2202, 0.8005], ["O", 0.101, 0.6401, 0.71], ["O", 0.8082, 0.6624, 0.9628], ["O", 0.624, 0.5347, 0.6679], ["O", 0.3587, 0.5796, 0.8451], ["O", 0.5941, 0.9128, 0.9706], ["O", 0.0966, 0.1585, 0.6689], ["O", 0.9156, 0.6072, 0.8243], ["Ti", 0.3929, 0.5722, 0.7228], ["O", 0.3581, 0.1128, 0.841], ["Si", 0.8564, 0.6362, 0.8521], ["O", 0.9523, 0.4371, 0.6186], ["Si", 0.132, 0.4173, 0.888], ["N", 0.2733, 0.9525, 0.8857], ["O", 0.6119, 0.2913, 0.6235], ["O", 0.6994, 0.5191, 0.7837], ["O", 0.7704, 0.7176, 0.8444], ["N", 0.1245, 0.5138, 0.6637], ["Si", 0.7726, 0.0262, 0.6351], ["Si", 0.6779, 0.5219, 0.9499], ["Si", 0.814, 0.0062, 0.7983], ["O", 0.533, 0.6605, 0.796], ["O", 0.0536, 0.8639, 0.919], ["O", 0.0578, 0.0064, 0.6199], ["N", 0.755, 0.2499, 0.8423], ["O", 0.9416, 0.9547, 0.706], ["N", 0.0262, 0.3488, 0.757], ["N", 0.8034, 0.3691, 0.6685], ["Si", 0.3698, 0.0869, 0.8084], ["O", 0.8604, 0.6823, 0.7019], ["O", 0.328, 0.1327, 0.6183], ["Ti", 0.7886, 0.5444, 0.6765], ["Si", 0.7022, 0.2282, 0.8072], ["Si", 0.4872, 0.8126, 0.9454], ["O", 0.7704, 0.8462, 0.8932], ["O", 0.6859, 0.1062, 0.6418], ["O", 0.5222, 0.0764, 0.8795]]}, "definitions": "The barrier for holes is the channel's valence edge less the insulator's, and that for electrons is the insulator's conduction edge less the channel's. By our own rule, the glass's valence edge passes over one filled level for every 20 anions, which in oxides usually puts it 0.2 to 0.7 eV under the highest, and with nitrogen can put it further. Its conduction edge passes over up to as many empty levels that are spread over fewer than ten atoms.", "run_times": ["r²SCAN and HSE06 on the channel's crystal (4 atoms): 11 s on 16 vCPUs (Intel Xeon).", "melt, quench and vibrations of the glass with PET-MAD, 6 runs (118 atoms): 959 to 1,704 s each on 4 vCPUs (Intel Xeon).", "r²SCAN relaxation of the glass in the DFT code, 6 runs (118 atoms): 251 to 644 s each on 16 vCPUs (Intel Xeon).", "levels of the glass in the DFT code, once with HSE06 and twice with dielectric-dependent PBE0, 6 runs (118 atoms): 392 to 620 s each on 16 vCPUs (Intel Xeon).", "melt and quench of the insulator on the channel with PET-MAD, 10 runs (302 atoms): 765 to 1,683 s each on 16 vCPUs (AMD EPYC, Intel Xeon).", "r²SCAN relaxation of the stack in the DFT code, 10 runs (392 atoms): 387 to 962 s each on 16 vCPUs (Intel Xeon)."]}